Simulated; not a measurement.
{"formula": "Sn3BiAs4", "space_group": "Cmmm", "property": "surface energy and work function", "of": {"face": "(1 1 0)", "termination": "half a plane of SnBi, with 2 As at 1.72 Å beneath it as cut"}, "method": {"name": "r²SCAN+rVV10 on a slab", "program": "dft", "known_error": "In our r²SCAN tests, work functions were 0.2 eV too low on average and up to 0.7 (37 faces of 16 crystals), and five elements' mean surface energies within 21% of measurement; compounds' are untested."}, "notes": ["The surface stress is rough: in our test on one face of a metal, it went from 0.8 to 1.9 N/m with the mesh and the thickness.", "The cut leaves half of one plane on each side, and a face that ends in a whole plane can have very different values.", "The cut breaks 10.4 Bi–As (2.94 to 2.95 Å) and 10.4 Sn–As (2.89 to 2.90 Å) bonds per nm², for the two new faces together.", "The slab is bare and stoichiometric. A learned potential (PET-OMat) chose its cut and starting positions, from which r²SCAN+rVV10 relaxed it. A reconstruction may have been missed, and no other thickness was tried.", "The values leave out spin–orbit coupling."], "structure": {"cell": {"a": 8.199, "b": 11.564, "c": 4.089}, "sites": [["Sn", "2a", 0, 0, 0], ["Sn", "4f", 0.25, 0.25, 0.5], ["Bi", "2b", 0.5, 0, 0], ["As", "4h", 0.241, 0, 0.5], ["As", "4i", 0, 0.2458, 0]], "relaxed_in": "r²SCAN+rVV10", "starting_structure": "a calculated one from the Alexandria database", "slab": {"atoms": 32, "thickness_A": 13.4, "surface_cell": {"a": 7.09, "b": 8.18, "gamma": 90.0}}}, "values": {"surface_energy_J_per_m2": 0.65, "work_function_eV": 4.22, "tensile_surface_stress_averaged_over_directions_N_per_m": 0.6, "outer_atoms_move_out_from_slab_middle_A": {"Bi": -0.18, "Sn": -0.23}}, "ground_state": {"method": "r²SCAN+rVV10", "program": "dft", "energy_above_hull_meV_per_atom": 29, "magnetic_order": "none"}, "notes_on_the_results": {"notes": ["Another cut of this face gives 0.64 J/m², as the mean of its two sides."]}, "run_times": {"this_property": ["The learned potential PET-OMat, first guess at the structure, which DFT may not use (8 atoms): 10 s on 4 vCPUs (AMD EPYC).", "The learned potential PET-OMat, screening and relaxations of candidate slabs, 3 runs (at most 112 atoms): from 33 s (1 face) to 2.9 min (13 faces) on 16 vCPUs (AMD EPYC), summing to 4.1 min.", "r²SCAN+rVV10 relaxation in a fixed cell, 4 runs (cell with vacuum): from 74 s (16 atoms, 54 k-points, 9 steps) to 2.6 min (32 atoms, 30 k-points, 5 steps) on 16 vCPUs (Intel Xeon), summing to 6.7 min.", "r²SCAN+rVV10 single point, 8 runs: from 29 s (8 atoms, 1,120 k-points) to 1.8 min (24 atoms, 98 k-points, cell with vacuum) on 16 vCPUs, summing to 8.0 min.", "Together these used 5.0 vCPU-hours.", "These runs were for 4 cuts of its faces together."]}}